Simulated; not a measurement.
{"material": "amorphous Hf₀.₇Ge₀.₃O₁.₄₅N₀.₃₆ on 4H-SiC", "family": "amorphous insulators on GaN and silicon carbide", "design": {"channel": "4H-SiC", "host": "Hf", "guest": "Ge", "share": 0.3, "nitrogen": 0.2}, "what": "one cell of amorphous Hf₀.₇Ge₀.₃O₁.₄₅N₀.₃₆", "formula": "Hf26Ge11N14O53", "method": "Quenched from the melt with the learned potential PET-MAD, which also gave the vibrations, and relaxed with its cell in r²SCAN (our DFT code). The gap with vibrations is from one snapshot, so its difference from the gap at rest is noisy. A gap is at Γ. It passes over one filled level for every 20 anions, and up to as many empty ones that are spread over fewer than ten atoms. The optical permittivity is from r²SCAN in VASP.", "check_against_measurements": {"summary": "Barriers for holes were compared with 18 photoemission values from three groups, mostly of simple oxides on GaN. A change of insulator within one group's values was 0.63 eV off, against 1.03 eV for predicting no change, but among the metal oxides alone it was hardly better than predicting no change. Barriers for electrons failed the same check (1.6 eV off, no better than no change), and oxynitrides, the interface's own dipole and the other properties are unchecked.", "properties": {"barrier for holes": {"bar": "missed, with an error in a change of 0.63 eV, where 0.5 was allowed and predicting no change gives 1.03", "least_change_taken_as_resolved": "0.65 eV"}}, "failed": {"barrier for electrons": "an error in a change of 1.63 eV, against a bar of 0.50 and 1.60 for predicting no change"}}, "known_limit": "Against 12 measured cases on GaN and SiC, ten of this method's conduction edges were within about 0.8 eV, as often high as low. MgO's was about 3 eV too low, and that of an oxide of Al and Ti 1.5 eV too high. So a change in the barrier for electrons between insulators was no better than predicting none.", "caveats": ["By our own rule, a cell is partly crystallised if its cations' strongest Bragg peak is over half a perfect crystal's. Glassy ones have 0.15 to 0.4 of it, and some lie between.", "The hybrid's gaps of these glasses can miss those of real films by about 2 eV either way. Silica's is 9.9 eV against a measured 8.9 (Afanas'ev and Stesmans, 2000), and MgO's barriers on GaN are 2.3 eV for holes and 0.1 for electrons, against a measured 1.2 and 2.8 (Supardan and colleagues, 2019)."], "quench_ps": 15.0, "partly_crystallised": false, "density_g_cm3": 7.677, "optical_permittivity_zz": 4.112, "gap_ev": {"r2scan": 3.48, "hse06": 4.397, "dielectric_dependent_pbe0": 5.083, "dielectric_dependent_pbe0_with_vibrations": 5.001}, "cations": {"Ge": {"anions_around": 4.0, "median_bond_angstrom": 1.81}, "Hf": {"anions_around": 6.231, "median_bond_angstrom": 2.123}}, "largest_force_left_ev_angstrom": 0.036, "structure_from_learned_potential": {"lattice_angstrom": [[11.176, 0.0, 0.0], [0.0, 11.176, 0.0], [0.0, 0.0, 11.176]], "sites_fractional": [["Ge", 0.8059, 0.7688, 0.332], ["Ge", 0.1047, 0.1961, 0.8168], ["O", 0.4611, 0.0237, 0.7163], ["O", 0.5835, 0.4554, 0.9098], ["O", 0.8168, 0.9231, 0.8976], ["O", 0.6479, 0.7886, 0.2864], ["N", 0.0312, 0.092, 0.913], ["Hf", 0.4251, 0.8259, 0.9406], ["O", 0.5071, 0.0042, 0.2749], ["Hf", 0.5965, 0.1486, 0.645], ["Ge", 0.7158, 0.0258, 0.8517], ["O", 0.5941, 0.786, 0.5179], ["Hf", 0.849, 0.5636, 0.1075], ["Hf", 0.6323, 0.6084, 0.5322], ["Ge", 0.2476, 0.0485, 0.4229], ["Hf", 0.8778, 0.8478, 0.0419], ["O", 0.5445, 0.5075, 0.4242], ["O", 0.2597, 0.5217, 0.0469], ["O", 0.3462, 0.5974, 0.5069], ["N", 0.027, 0.784, 0.9381], ["O", 0.5963, 0.8029, 0.84], ["Ge", 0.5973, 0.7237, 0.1436], ["Hf", 0.4928, 0.877, 0.3925], ["O", 0.8266, 0.3805, 0.7886], ["Hf", 0.3411, 0.6285, 0.6804], ["O", 0.5769, 0.0329, 0.9319], ["N", 0.7156, 0.6958, 0.0372], ["Hf", 0.2841, 0.9836, 0.6836], ["O", 0.491, 0.2461, 0.7629], ["O", 0.2673, 0.8062, 0.0369], ["O", 0.198, 0.0978, 0.0864], ["O", 0.2144, 0.5911, 0.3072], ["O", 0.6834, 0.9853, 0.6996], ["O", 0.3776, 0.8134, 0.7221], ["Hf", 0.1429, 0.47, 0.1953], ["O", 0.0311, 0.542, 0.0411], ["Hf", 0.0275, 0.1771, 0.0845], ["Hf", 0.5841, 0.074, 0.1213], ["O", 0.1412, 0.296, 0.166], ["O", 0.3309, 0.1486, 0.3333], ["N", 0.9113, 0.1639, 0.2253], ["N", 0.7936, 0.638, 0.4272], ["Hf", 0.9784, 0.4353, 0.8899], ["Hf", 0.3369, 0.2874, 0.6503], ["O", 0.4163, 0.0915, 0.0663], ["O", 0.4768, 0.2503, 0.5327], ["O", 0.5565, 0.0292, 0.4999], ["Hf", 0.2354, 0.7346, 0.4298], ["O", 0.1174, 0.327, 0.9099], ["O", 0.2012, 0.3844, 0.5848], ["O", 0.7415, 0.5864, 0.6883], ["O", 0.3967, 0.7398, 0.3323], ["O", 0.6857, 0.2155, 0.0707], ["Hf", 0.7273, 0.3407, 0.9487], ["O", 0.4552, 0.6455, 0.9224], ["Hf", 0.3967, 0.4667, 0.9338], ["Hf", 0.3213, 0.2271, 0.1584], ["O", 0.5148, 0.8487, 0.0892], ["N", 0.013, 0.9512, 0.1252], ["N", 0.7408, 0.181, 0.8247], ["Hf", 0.4103, 0.1357, 0.8897], ["O", 0.6911, 0.1414, 0.302], ["N", 0.3171, 0.9109, 0.4794], ["Ge", 0.8725, 0.4931, 0.3886], ["O", 0.9005, 0.3169, 0.022], ["O", 0.3173, 0.9708, 0.8871], ["O", 0.2533, 0.1251, 0.5615], ["O", 0.7235, 0.4391, 0.1219], ["O", 0.2202, 0.6618, 0.8267], ["Ge", 0.8962, 0.5905, 0.6453], ["Hf", 0.6496, 0.6236, 0.8682], ["Hf", 0.1404, 0.9576, 0.9742], ["Hf", 0.1656, 0.671, 0.9906], ["O", 0.1068, 0.0456, 0.3581], ["N", 0.2608, 0.1697, 0.7749], ["O", 0.3767, 0.2968, 0.988], ["O", 0.1843, 0.7195, 0.6048], ["N", 0.0243, 0.5357, 0.741], ["N", 0.9505, 0.4716, 0.2492], ["O", 0.8178, 0.5331, 0.9289], ["O", 0.5039, 0.2376, 0.2137], ["O", 0.3525, 0.4555, 0.7598], ["Hf", 0.0718, 0.7562, 0.7456], ["Ge", 0.8148, 0.0426, 0.2614], ["Ge", 0.0309, 0.9264, 0.2857], ["Hf", 0.5146, 0.1651, 0.3738], ["N", 0.9462, 0.4809, 0.5327], ["O", 0.7613, 0.3803, 0.3779], ["O", 0.7482, 0.2253, 0.5863], ["O", 0.0982, 0.799, 0.3405], ["N", 0.0067, 0.2568, 0.6932], ["O", 0.3251, 0.4009, 0.2441], ["Hf", 0.407, 0.5467, 0.3168], ["Ge", 0.8416, 0.2429, 0.7104], ["N", 0.8737, 0.9202, 0.3545], ["O", 0.5075, 0.5994, 0.1766], ["Ge", 0.0545, 0.4061, 0.6289], ["O", 0.7474, 0.97, 0.1335], ["Hf", 0.7845, 0.2994, 0.223], ["Hf", 0.5511, 0.8587, 0.6802], ["O", 0.1317, 0.9229, 0.7529], ["O", 0.5265, 0.6381, 0.6838], ["O", 0.8822, 0.7271, 0.1959], ["O", 0.923, 0.7446, 0.6524]]}, "structure_after_r2scan": {"lattice_angstrom": [[11.184, 0.018, 0.058], [0.018, 11.113, -0.211], [0.058, -0.211, 11.289]], "sites_fractional": [["Ge", 0.8095, 0.7763, 0.3296], ["Ge", 0.1121, 0.2035, 0.8241], ["O", 0.4623, 0.0121, 0.7079], ["O", 0.5903, 0.4491, 0.9202], ["O", 0.817, 0.909, 0.8947], ["O", 0.6494, 0.796, 0.2836], ["N", 0.0384, 0.0989, 0.9164], ["Hf", 0.4298, 0.8245, 0.9342], ["O", 0.4829, 0.9995, 0.2729], ["Hf", 0.5963, 0.1364, 0.6447], ["Ge", 0.7148, 0.0093, 0.8475], ["O", 0.5973, 0.7836, 0.5133], ["Hf", 0.859, 0.5602, 0.1104], ["Hf", 0.6404, 0.6049, 0.5239], ["Ge", 0.2438, 0.0551, 0.4238], ["Hf", 0.8819, 0.8443, 0.0393], ["O", 0.5411, 0.5142, 0.4204], ["O", 0.2685, 0.5278, 0.043], ["O", 0.3321, 0.5893, 0.4968], ["N", 0.035, 0.7878, 0.9369], ["O", 0.6027, 0.7879, 0.8362], ["Ge", 0.5974, 0.7215, 0.1452], ["Hf", 0.496, 0.878, 0.3934], ["O", 0.8072, 0.3763, 0.7915], ["Hf", 0.3384, 0.6212, 0.6703], ["O", 0.5711, 0.0129, 0.9278], ["N", 0.7172, 0.6898, 0.0427], ["Hf", 0.2869, 0.9826, 0.681], ["O", 0.4956, 0.2371, 0.7712], ["O", 0.2725, 0.8029, 0.0259], ["O", 0.1956, 0.098, 0.0898], ["O", 0.2183, 0.6007, 0.2965], ["O", 0.6824, 0.9704, 0.6962], ["O", 0.377, 0.807, 0.7296], ["Hf", 0.1434, 0.4785, 0.1864], ["O", 0.0353, 0.5425, 0.0365], ["Hf", 0.0132, 0.1758, 0.0917], ["Hf", 0.5821, 0.0383, 0.1211], ["O", 0.1287, 0.2999, 0.1583], ["O", 0.324, 0.16, 0.3324], ["N", 0.8791, 0.1848, 0.2211], ["N", 0.7998, 0.6478, 0.4216], ["Hf", 0.9726, 0.4276, 0.8784], ["Hf", 0.3383, 0.2859, 0.6595], ["O", 0.4268, 0.1108, 0.0809], ["O", 0.4758, 0.2441, 0.5435], ["O", 0.5622, 0.0301, 0.4934], ["Hf", 0.2348, 0.7378, 0.4268], ["O", 0.1335, 0.3484, 0.8948], ["O", 0.2025, 0.3859, 0.5975], ["O", 0.7405, 0.5912, 0.6874], ["O", 0.3999, 0.7375, 0.339], ["O", 0.6585, 0.2033, 0.0688], ["Hf", 0.7262, 0.3215, 0.9572], ["O", 0.4627, 0.6417, 0.9225], ["Hf", 0.4034, 0.4653, 0.9321], ["Hf", 0.3033, 0.2296, 0.1575], ["O", 0.5199, 0.8492, 0.0869], ["N", 0.0092, 0.9616, 0.125], ["N", 0.7442, 0.1653, 0.8296], ["Hf", 0.415, 0.1379, 0.8987], ["O", 0.6689, 0.1136, 0.2916], ["N", 0.3153, 0.918, 0.4792], ["Ge", 0.8855, 0.503, 0.3849], ["O", 0.9056, 0.3062, 0.0005], ["O", 0.325, 0.9751, 0.8965], ["O", 0.248, 0.1294, 0.5649], ["O", 0.7373, 0.4277, 0.1241], ["O", 0.2186, 0.6523, 0.8172], ["Ge", 0.895, 0.5962, 0.6455], ["Hf", 0.6609, 0.6137, 0.8776], ["Hf", 0.1442, 0.9584, 0.9681], ["Hf", 0.169, 0.6665, 0.9811], ["O", 0.1048, 0.0569, 0.3559], ["N", 0.2666, 0.1646, 0.7786], ["O", 0.3708, 0.2988, 0.9928], ["O", 0.1869, 0.7276, 0.6028], ["N", 0.0171, 0.542, 0.7414], ["N", 0.9674, 0.4961, 0.25], ["O", 0.8296, 0.5393, 0.9301], ["O", 0.5395, 0.2951, 0.2777], ["O", 0.3651, 0.4534, 0.7574], ["Hf", 0.0741, 0.7573, 0.745], ["Ge", 0.8131, 0.0464, 0.2566], ["Ge", 0.0312, 0.9326, 0.2831], ["Hf", 0.502, 0.1633, 0.3788], ["N", 0.9504, 0.4861, 0.5306], ["O", 0.7643, 0.4006, 0.3818], ["O", 0.7505, 0.2112, 0.5908], ["O", 0.1022, 0.809, 0.3377], ["N", 0.0022, 0.2704, 0.712], ["O", 0.3151, 0.4001, 0.2391], ["Hf", 0.4049, 0.5445, 0.3141], ["Ge", 0.8382, 0.2362, 0.7165], ["N", 0.8739, 0.9295, 0.3499], ["O", 0.5076, 0.5986, 0.1763], ["Ge", 0.0529, 0.411, 0.6304], ["O", 0.7544, 0.9625, 0.1265], ["Hf", 0.72, 0.2983, 0.2426], ["Hf", 0.5515, 0.8398, 0.681], ["O", 0.1406, 0.9239, 0.7645], ["O", 0.5189, 0.6375, 0.662], ["O", 0.885, 0.7319, 0.1922], ["O", 0.925, 0.7509, 0.6538]]}, "run_times": ["r²SCAN and HSE06 on the channel's crystal in our DFT code (8 atoms): 8 s on 16 vCPUs (Intel Xeon).", "melt, quench and vibrations of the glass with PET-MAD, 6 runs (104 atoms): 979 to 2,378 s each on 4 vCPUs (AMD EPYC, Intel Xeon).", "r²SCAN relaxation of the glass in our DFT code, 6 runs (104 atoms): 455 to 1,725 s each on 16 vCPUs (Intel Xeon).", "levels of the glass in our DFT code, once with HSE06 and twice with dielectric-dependent PBE0, 6 runs (104 atoms): 422 to 875 s each on 16 vCPUs (AMD EPYC, Intel Xeon).", "melt and quench of the insulator on the channel with PET-MAD, 10 runs (283 atoms): 790 to 2,731 s each on 16 vCPUs (AMD EPYC, Intel Xeon).", "r²SCAN relaxation of the stack in our DFT code, 10 runs (379 atoms): 293 to 1,492 s each on 16 vCPUs (Intel Xeon)."]}